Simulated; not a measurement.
{"formula": "SnO2", "space_group": "P4_2/mnm", "property": "sound speeds, the Debye temperature, and rough estimates of the thermal conductivity", "method": {"name": "Christoffel's equation for sound, starting from the crystal as relaxed in rVV10", "program": "VASP 6.6.1", "run_in": "rVV10", "by_quantity": ["Debye temperature, longitudinal speed of sound, transverse speed of sound: rVV10, from the elastic constants"], "in_general": "The elastic constants, from strained cells in the ground state's own method, give the speeds and the Debye temperature. Cahill's model gives the conductivity of a glass, and Slack's formula a rough one for the crystal, with no scattering calculated and the anharmonicity guessed from Poisson's ratio. In our test on 51 measured crystals, with r²SCAN's elastic constants, Slack's was typically off by a factor of 2.6, either way. The ground state's own program gives the stresses. Our own scripts fit the elastic constants to them, and apply the published formulas."}, "values": {"longitudinal_sound_speed_of_a_polycrystal_in_km/s": 6.52, "shear_sound_speed_of_a_polycrystal_in_km/s": 3.5, "Debye_mean_of_the_sound_speeds_in_km/s": 3.8, "highest_sound_speed_in_any_direction_in_km/s": 7.44, "lowest_sound_speed_in_any_direction_in_km/s": 2.11, "acoustic_impedance_of_a_polycrystal_in_MRayl": 42.7, "Debye_temperature_from_the_elastic_constants_in_K": 485, "least_lattice_thermal_conductivity_at_300_K_by_Cahill's_model_in_W/(m_K)": 1.15, "lattice_thermal_conductivity_at_300_K_by_Slack's_formula_in_W/(m_K)": 13.6}, "structure": {"cell": {"a": 4.834, "c": 3.268}, "sites": [["Sn", "2a", 0, 0, 0], ["O", "4f", 0.3063, 0.3063, 0]], "relaxed_in": "rVV10", "starting_structure": "a measured one from the Crystallography Open Database"}, "notes_on_the_results": {"notes": ["Sound, from the elastic constants by VASP's rVV10: in a polycrystal 6.52 km/s lengthwise and 3.50 in shear, from a bulk modulus of 171 GPa, a shear modulus of 80.5 GPa and a density of 6.56 g/cm³. Its acoustic impedance is 42.7 MRayl.", "The three waves' speeds in km/s are 5.61, 5.22 and 3.55 along a; 7.44, 3.55 and 3.55 along c. Over all directions they range from 2.11 to 7.44.", "Debye temperature: 485 K, from a mean speed of 3.80 km/s, which is over the single crystal's directions and weights the slowest waves most.", "Cahill's model gives 1.15 W/(m K) at 300 K for the conductivity that its lattice would have as a glass, which is roughly the least that it could have.", "Slack's formula gives 14 W/(m K) at 300 K, for 6 atoms in the primitive cell and a Grüneisen parameter of 1.75, which is only guessed from Poisson's ratio, 0.30. No scattering of phonons was calculated."]}, "run_times": {"this_calculation": ["The learned potential PET-OMat, finite-difference Hessian to precondition DFT's relaxation, 4 runs (6 atoms): 9 to 10 s each on 4 vCPUs (AMD EPYC), summing to 38 s.", "VASP, rVV10 relaxation in a fixed cell for the elastic constants, 4 runs (6 atoms, 4,116 k-points): from 8.4 min (3 steps) to 28 min (5 steps) on 16 vCPUs, summing to 68 min.", "Together these used 18 vCPU-hours."]}}